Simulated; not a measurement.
{"formula": "Ba2In4Sn3Ge", "space_group": "P-4m2", "property": "Mössbauer parameters", "of": {"nucleus": "119Sn"}, "method": {"name": "r²SCAN", "program": "dft", "known_error": "In our tests its isomer shifts missed 27 measured ones by 0.12 mm/s on average, and its splittings were typically a quarter off, and too large for tin(II)."}, "notes": ["The parameters are for atoms at rest. Velocities are for the γ ray of 23.87 keV. The splitting has the sign of eQVzz, for the excited level's tabulated quadrupole moment Q of −132 mb (Stone, IAEA, INDC(NDS)-0833, 2021). A site's number counts its element's sites in the structure's order.", "The isomer shift is against CaSnO₃ or SnO₂, from the density at the nucleus by a straight line that is fitted to the measured shifts of 27 sites. How well it ranks similar crystals hasn't been tested.", "Spin–orbit coupling is left out, which can move the gradients at and beside In and Sn. In our tests it moved some heavy elements' by next to nothing, and Bi's in Bi₂Se₃ by over half.", "The remaining notes are on the crystal's structure and ground state.", "r²SCAN puts grey tin, the reference for Sn, about 0.1 eV per atom too far below white tin, the metal (against the real difference in Mehl et al., arXiv:2010.07168). So a metal's formation energy can be about 0.1 eV too high for each Sn atom, as our fit to measured intermetallics also finds, with a wide scatter. That changes its energy above the hull only where elemental Sn is a competing phase."], "values": {"sites": {"Sn1": {"isomer_shift_mm_per_s": 2.33, "quadrupole_splitting_mm_per_s": 1.33, "Vzz_1e21_V_per_m2": -16.1, "asymmetry": 0, "Vzz_axis": "along c"}, "Sn2": {"isomer_shift_mm_per_s": 2.0, "quadrupole_splitting_mm_per_s": 0.28, "Vzz_1e21_V_per_m2": -3.32, "asymmetry": 0.05, "Vzz_axis": "along c (towards a neighbouring In)"}}, "mean_isomer_shift_mm_per_s": 2.11}, "structure": {"cell": {"a": 5.286, "c": 10.95}, "sites": [["Ba", "2g", 0, 0.5, 0.2618], ["In", "1a", 0, 0, 0], ["In", "1b", 0.5, 0.5, 0], ["In", "2g", 0, 0.5, 0.6105], ["Sn", "1c", 0.5, 0.5, 0.5], ["Sn", "2g", 0, 0.5, 0.8721], ["Ge", "1d", 0, 0, 0.5]], "relaxed_in": "r²SCAN", "starting_structure": "a calculated one from the Alexandria database"}, "ground_state": {"method": "r²SCAN", "program": "dft", "energy_above_hull_meV_per_atom": 42, "magnetic_order": "none"}, "notes_on_the_results": {"notes": ["By Löwdin's projections, Sn1's valence shell holds 1.37 s and 2.67 p electrons, of which the p orbital along the axis of Vzz holds 1.05 electrons, and the two across it 0.81 each on average; Sn2's valence shell holds 1.30 s and 2.80 p electrons, of which the p orbital along the axis of Vzz holds 0.94 electrons, and the two across it 0.93 each on average. These counts move charge from anions to cations, so they compare only between sites with like neighbours, and to about 0.03 electron. In our tests such counts followed large changes of a gradient, but not always those of about 10%. In a few test crystals an s electron was worth about +3.6 mm/s of shift, and a p electron −0.4."]}, "run_times": {"this_property": ["r²SCAN single point with electric field gradients (10 atoms, 1,280 k-points): 32 s on 16 vCPUs (AMD EPYC).", "r²SCAN single point with electric field gradients (10 atoms, 576 k-points): 55 s on 4 vCPUs (AMD EPYC).", "r²SCAN single point (10 atoms, 294 k-points): 35 s on 4 vCPUs (AMD EPYC).", "Together these used 15 vCPU-minutes."]}}